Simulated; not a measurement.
{"formula": "MgHgSe2", "space_group": "I-42d", "property": "spin–orbit splittings at the band edges", "method": {"name": "r²SCAN with spin–orbit coupling", "program": "dft", "known_error": "In our tests on 11 semiconductors with no atom heavier than tellurium, r²SCAN's split-off energies were typically 5% under the measured ones (in Carrier and Wei, arXiv:cond-mat/0403409), while its gaps are usually too narrow, and its spin splittings have had only one test against measurement (Sakano et al., arXiv:1205.3005)."}, "notes": ["The bands, and so the gap, were made self-consistent with spin–orbit coupling, with no atom moved.", "The remaining notes are on the crystal's structure and ground state.", "The gap in r²SCAN+rVV10 is typically 20 to 30% too narrow, by our tests."], "structure": {"cell": {"a": 6.01, "c": 12.147}, "sites": [["Mg", "4a", 0, 0, 0], ["Hg", "4b", 0, 0, 0.5], ["Se", "8d", 0.2347, 0.25, 0.125]], "relaxed_in": "r²SCAN+rVV10", "starting_structure": "a calculated one from the Alexandria database"}, "values": {"r²SCAN_gap_without_the_coupling_eV": 1.25, "r²SCAN_gap_with_the_coupling_eV": 1.16, "valence_top_at": "Γ", "conduction_bottom_at": "Γ", "valence_split_off_energy_eV": 0.29, "valence_spin_splitting_meV": 0, "valence_spin_splitting_coefficient_α_eV_Å": 0.13, "conduction_spin_splitting_meV": 0, "conduction_spin_splitting_coefficient_α_eV_Å": 0.07}, "ground_state": {"method": "r²SCAN+rVV10", "program": "dft", "energy_above_hull_meV_per_atom": 36, "magnetic_order": "none"}, "notes_on_the_results": {"notes": ["Without the coupling, the valence edge at Γ has three levels within 35 meV. With it, the second pair of levels there lies 23 meV lower than the first, and the third 307 meV lower. That fits one threefold level which the crystal field has split, with a split-off energy of 294 meV, though the levels' orbitals weren't examined.", "Without the coupling, the conduction edge isn't a threefold level that lies clear of the other bands, so it gets no split-off energy.", "Spins at the valence edge: the band's two branches lie within 1 meV of each other. Near Γ they part by 2αk, with a linear coefficient α of 0.13 eV Å across [0 0 1] and next to nothing along it. The spins turn the opposite way to k as k goes round the point, in Dresselhaus's pattern. Their component along any one axis makes up at most 50% of their squared length, with each direction of k weighted by its splitting squared. Rashba's pattern makes up 0% of the spins' squared length, with the same weights.", "Spins at the conduction edge: the band's two branches lie within 1 meV of each other. Near Γ they part by 2αk, with a linear coefficient α of 0.07 eV Å across [0 0 1] and next to nothing along it. The spins turn the opposite way to k as k goes round the point, in Dresselhaus's pattern. Their component along any one axis makes up at most 50% of their squared length, with each direction of k weighted by its splitting squared. Rashba's pattern makes up 0% of the spins' squared length, with the same weights."]}, "run_times": {"this_property": ["r²SCAN single point, 2 runs (8 atoms): 10 s (75 k-points) and 16 s (200 k-points) on 4 vCPUs (AMD EPYC).", "r²SCAN single point with band energies, 2 runs (8 atoms, 75 k-points): 10 s (bands at 3 k-points) and 19 s (bands at 49 k-points) on 4 vCPUs (AMD EPYC).", "r²SCAN+SOC single point with band energies (8 atoms, 75 k-points, with a search for the band edges over many further k-points): 28 s on 16 vCPUs (AMD EPYC).", "Together these used 11 vCPU-minutes."]}}